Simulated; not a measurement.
{"formula": "Sc4TeSe2", "space_group": "Cmcm", "property": "electric field gradients and quadrupole couplings", "method": {"name": "r²SCAN", "program": "dft", "known_error": "In our tests on 74 crystals, 83 quadrupole couplings of various elements lay typically 10% from the measured ones, and within 25% four times in five, though small ones can be far off."}, "notes": ["The gradients are for atoms at rest. Vzz is the tensor's principal value of largest size. A coupling is the size of eQVzz/h, for the isotope's tabulated quadrupole moment Q (Stone, IAEA, INDC(NDS)-0833, 2021). A site's number counts its element's sites in the structure's order.", "Spin–orbit coupling is left out, which can move the gradients at and beside Te. In our tests it moved some heavy elements' by next to nothing, and Bi's in Bi₂Se₃ by over half."], "caution": "Some of these results are doubtful; see the notes after them.", "values": {"sites": {"Sc1": {"Vzz_1e21_V_per_m2": 3.24, "asymmetry": 0.04, "Vzz_axis": "at 87° to its shortest bond (to Se)", "isotope": "45Sc", "quadrupole_coupling_size_MHz": 17.2, "highest_NQR_line_MHz": 3.7}, "Sc2": {"Vzz_1e21_V_per_m2": -1.56, "asymmetry": 0.34, "Vzz_axis": "along c", "isotope": "45Sc", "quadrupole_coupling_size_MHz": 8.29, "highest_NQR_line_MHz": 1.76}, "Sc3": {"Vzz_1e21_V_per_m2": -3.5, "asymmetry": 0.09, "Vzz_axis": "towards a neighbouring Se", "isotope": "45Sc", "quadrupole_coupling_size_MHz": 18.6, "highest_NQR_line_MHz": 3.98}, "Te": {"Vzz_1e21_V_per_m2": 12.7, "asymmetry": 0.76}, "Se": {"Vzz_1e21_V_per_m2": -3.79, "asymmetry": 0.23}}}, "structure": {"cell": {"a": 3.825, "b": 12.649, "c": 12.859}, "sites": [["Sc", "4a", 0, 0, 0], ["Sc", "4c", 0, 0.4232, 0.25], ["Sc", "8f", 0, 0.2722, 0.6241], ["Te", "4c", 0, 0.0975, 0.25], ["Se", "8f", 0, 0.3627, 0.0583]], "relaxed_in": "r²SCAN", "starting_structure": "a calculated one from the Alexandria database"}, "ground_state": {"method": "r²SCAN", "program": "dft", "energy_above_hull_meV_per_atom": 73, "magnetic_order": "none"}, "notes_on_the_results": {"notes": ["At Te and Se, a coarser mesh of k-points may change the gradient by up to a quarter, or by 0.04 × 10²¹ V/m² where it is small."]}, "run_times": {"this_property": ["r²SCAN single point with electric field gradients, 2 runs (14 atoms): 16 s (324 k-points) and 20 s (640 k-points) on 16 vCPUs (AMD EPYC)."]}}